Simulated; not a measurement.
{"formula": "V2C", "space_group": "P-3m1", "property": "orbital make-up of the electronic states", "method": {"name": "r²SCAN, with Löwdin's projections of the states", "program": "our DFT code", "known_error": "In our tests on 61 crystals, our DFT code and VASP agreed within 0.05 eV on a centre and 1 point on a share nine times in ten, but another choice of orbitals often changes a share by 10 to 60% of itself, and typically moves a centre by 0.1 eV, or by 0.3 for an early metal's d and 0.7 for a metal's p."}, "notes": ["Our DFT code projects the states on free atoms' orbitals, made orthogonal by Löwdin's method, and our own script averages over energy, so counts and shares are approximate.", "A shell's centre is the mean energy of the middle 80% of its filled states, over all its element's atoms, and its marks are the means around their 10% and 90% points. Its count includes its share of the bonds, so a formally empty shell has one too.", "Energies are from the Fermi level, and states are counted down to −17 eV. A shell may have gaps between its marks, so its centre is a mean and needn't be a level. Weight in a distant band can pull a mark far out, and the centre too.", "Densities of states are of both spins, and are converged to about 5%, except beside narrow peaks and in dips. Those at the Fermi level are averaged over about 0.1 eV, so beside a steep edge they take in its tail.", "The rest of the states lies in shells that aren't named, such as most elements' outer s, or in no orbital, as between the atoms. Most metals' empty p shells aren't projected on, so their neighbours' counts and shares take in part of that weight.", "The remaining notes are on the crystal's structure and ground state.", "A real form can lie above another if it is made at high pressure or temperature. DFT can also misrank two forms, as r²SCAN puts rutile above anatase, and hcp Co above bcc."], "caution": "The crystal's structure or ground state is in some doubt; see the notes after the results.", "values": {"filled_shells": {"V 3d": {"electrons_per_atom": 3.8, "centre_eV": -2.32, "lower_mark_eV": -6.0, "upper_mark_eV": -0.5}, "C 2p": {"electrons_per_atom": 3.3, "centre_eV": -4.48, "lower_mark_eV": -6.0, "upper_mark_eV": -2.7}}, "states_at_the_fermi_level_per_eV_per_atom": 0.35, "mean_states_per_eV_per_atom_in_ranges_from_the_fermi_level": {"−1.5 to 0 eV": 0.72, "−0.3 to 0 eV": 0.32, "0 to 0.3 eV": 0.53, "0 to 1.5 eV": 0.69}, "shares_at_the_fermi_level_percent": {"V 3d": 97, "C 2p": 1, "the rest": 2}, "states_at_the_fermi_level_per_eV_per_atom_of_its_element": {"V 3d": 0.51, "C 2p": 0.014}}, "structure": {"cell": {"a": 2.877, "c": 4.502}, "sites": [["V", "2d", "1/3", "2/3", 0.2543], ["C", "1a", 0, 0, 0]], "relaxed_in": "r²SCAN", "starting_structure": "a calculated one from the Materials Project"}, "ground_state": {"method": "r²SCAN", "program": "our DFT code", "energy_above_hull_meV_per_atom": 12, "magnetic_order": "none"}, "notes_on_the_results": {"notes": ["Within 1.5 eV of the Fermi level the density of states, per eV and atom and averaged over about 0.1 eV, is highest (1.28) at the lower end of that range. Within 1.5 eV of the Fermi level it is lowest (0.27) at −0.10 eV.", "The remaining notes are on the crystal's structure and ground state.", "The crystal lies 12 meV per atom above another structure of this formula, one built by analogy with a form of Nb₂C, in space group Pnma."]}, "run_times": {"this_property": ["Our DFT code, r²SCAN single point with density of states (3 atoms, 1,568 k-points, 10,140-point k-mesh for the density of states): 12 s on 4 vCPUs (AMD EPYC)."]}}